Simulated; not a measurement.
{"formula": "Pt9ZnSn2", "space_group": "P4/mmm", "property": "relaxed structure and formation energy", "method": {"name": "r²SCAN", "program": "our DFT code", "known_error": "On alloys and other crystals with few anions or none in our tests, it missed measured formation enthalpies by 0.05 eV per atom and volumes by 1.5% on average. Its competing phases and elements may have used any of our builds. Put on one zero, their energies agreed within 0.13 meV per atom in nine of ten, but about one magnetic run in fifty ended in another state."}, "notes": ["A learned potential took the relaxation's first steps, and DFT finished it. No distortion of lower symmetry was looked for, except any that an order of spins or orbitals brings, so the crystal may be unstable against one.", "The values with spin–orbit coupling rest on a further run, with no atom moved. All the others leave it out. In our tests on six compounds, our DFT code and VASP differed by 0.01 eV per atom on average in the coupling's effect on the formation energy.", "The hull is built from a list of measured and predicted phases of these elements, in the same method. Most of those were relaxed by a learned potential and then loosely by DFT, which in a few left the potential's cell as it was.", "In our tests the cohesive energies of 22 transition metals missed by 0.4 eV per atom on average, and a compound carries its elements' errors in proportion.", "The states at the Fermi level are averaged over about 0.1 eV.", "A label such as Pt1 counts that element's sites, in the structure's order.", "The formation energy is relative to fcc Pt, hcp Zn and grey Sn.", "Our list of phases has no other structure of this formula, so none was compared.", "r²SCAN puts grey tin, the reference for Sn, about 0.1 eV per atom too far below white tin, the metal (against the real difference in Mehl et al., arXiv:2010.07168). So a metal's formation energy can be about 0.1 eV too high for each Sn atom, as our fit to measured intermetallics also finds, with a wide scatter. That changes its energy above the hull only where elemental Sn is a competing phase."], "structure": {"cell": {"a": 3.983, "c": 11.934}, "sites": [["Pt", "1a", 0, 0, 0], ["Pt", "2e", 0, 0.5, 0.5], ["Pt", "2g", 0, 0, 0.331], ["Pt", "4i", 0, 0.5, 0.1584], ["Zn", "1c", 0.5, 0.5, 0], ["Sn", "2h", 0.5, 0.5, 0.326]], "relaxed_in": "r²SCAN", "before_relaxation": {"source": "a calculated one from the Alexandria database", "space_group": "P4/mmm", "cell": {"a": 4.022, "c": 12.023}, "sites": [["Pt", "1a", 0, 0, 0], ["Pt", "2e", 0, 0.5, 0.5], ["Pt", "2g", 0, 0, 0.3311], ["Pt", "4i", 0, 0.5, 0.1585], ["Zn", "1c", 0.5, 0.5, 0], ["Sn", "2h", 0.5, 0.5, 0.3262]]}}, "values": {"formation_energy_eV_per_atom": -0.39, "energy_above_hull_meV_per_atom": 0, "cohesive_energy_eV_per_atom": 5.32, "band_gap_eV": 0.0, "states_at_fermi_level_per_eV_per_atom": 0.58, "unenhanced_sommerfeld_coefficient_mJ_per_K2_per_mol_of_atoms": 1.37, "density_g_per_cm3": 18.05, "volume_Å3_per_atom": 15.78, "magnetic_order": "none", "formation_energy_with_spin_orbit_eV_per_atom": -0.358, "band_gap_with_spin_orbit_eV": 0.0, "states_at_fermi_level_with_spin_orbit_per_eV_per_atom": 0.44, "dimensions_of_bonding": 3, "is_polar": false, "nearest_neighbours_Å": {"Pt–Pt": 2.75, "Pt–Zn": 2.75, "Pt–Sn": 2.82}, "neighbours": {"Pt1": "8 Pt at 2.75 Å and 4 Zn at 2.82 Å [cuboctahedron]", "Pt2": "8 Pt (4 at 2.82 and 4 at 2.83 Å) and 4 Sn at 2.88 Å [cuboctahedron]", "Pt3": "4 Sn at 2.82 Å and 8 Pt (4 at 2.83 and 4 at 2.86 Å) [cuboctahedron]", "Pt4": "8 Pt (2 at 2.75, 4 at 2.82 and 2 at 2.86 Å), 2 Zn at 2.75 Å and 2 Sn at 2.82 Å [cuboctahedron]", "Zn": "12 Pt (8 at 2.75 and 4 at 2.82 Å) [cuboctahedron]", "Sn": "12 Pt (8 at 2.82 and 4 at 2.88 Å) [cuboctahedron]"}, "shortest_distances_of_other_pairs_Å": {"Zn–Sn": 3.89, "Zn–Zn": 3.98, "Sn–Sn": 3.98}, "lowest_mixture_of_other_formulas": [{"formula": "Pt12ZnSn3", "space_group": "P4/mmm", "share_of_atoms": 0.889, "formation_energy_eV_per_atom": -0.393, "structure_is_from": "Alexandria"}, {"formula": "Pt3Zn", "space_group": "Pm-3m", "share_of_atoms": 0.111, "formation_energy_eV_per_atom": -0.364, "structure_is_from": "the Materials Project"}], "energy_above_that_mixture_meV_per_atom": 0}, "notes_on_the_results": {"notes": ["The relaxed crystal is itself among the listed phases, one from Alexandria.", "No lower state came from starting with parallel or opposed spins."]}, "run_times": {"relaxation_and_ground_state": ["The learned potential PET-MAD, first guess at the structure, which DFT may not use (12 atoms): 18 s on 4 vCPUs (AMD EPYC).", "Our DFT code, r²SCAN single point, 10 runs (12 atoms): from 11 s (196 k-points, light settings) to 40 s (243 k-points, spin-polarised, light settings) on 4 vCPUs (AMD EPYC), summing to 3.9 min.", "Our DFT code, r²SCAN single point, 2 runs (spin-polarised, light settings): 12 s (12 atoms, 243 k-points) and 17 s (24 atoms, 98 k-points) on 16 vCPUs (AMD EPYC).", "Our DFT code, r²SCAN relaxation (12 atoms, 196 k-points, 5 steps): 10 s on 16 vCPUs (AMD EPYC).", "Our DFT code, r²SCAN single point with band energies (12 atoms, 256 k-points, bands at 126 k-points): 14 s on 16 vCPUs (AMD EPYC).", "Our DFT code, r²SCAN single point with density of states (12 atoms, 150 k-points, 1,200-point k-mesh for the density of states): 13 s on 16 vCPUs (AMD EPYC).", "Our DFT code, r²SCAN+SOC single point with density of states (12 atoms, 150 k-points, 1,200-point k-mesh for the density of states): 36 s on 16 vCPUs (AMD EPYC).", "Together these used 44 vCPU-minutes."]}}